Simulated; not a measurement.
{"formula": "C10H9BrN4S", "space_group": "P-1", "property": "spin–orbit splittings at the band edges", "method": {"name": "r²SCAN with spin–orbit coupling", "program": "dft", "known_error": "In our tests on 11 semiconductors with no atom heavier than tellurium, r²SCAN's split-off energies were typically 5% under the measured ones (in Carrier and Wei, arXiv:cond-mat/0403409), while its gaps are usually too narrow, and its spin splittings have had only one test against measurement (Sakano et al., arXiv:1205.3005)."}, "notes": ["The bands, and so the gap, were made self-consistent with spin–orbit coupling, with no atom moved.", "The crystal has an inversion, which with time reversal keeps every level twofold, so no band's spins are split.", "Coordinates of k are in the reciprocal axes of the conventional cell.", "The remaining notes are on the crystal's structure and ground state.", "In a crystal of molecules, the gap in r²SCAN+rVV10 was typically 35 to 45% narrower than by G₀W₀ in our tests."], "structure": {"cell": {"a": 6.876, "b": 7.534, "c": 11.411, "alpha": 81.64, "beta": 86.53, "gamma": 68.89}, "sites": [["C", "2i", 0.0131, 0.1146, 0.1548], ["C", "2i", 0.0583, 0.7909, 0.4185], ["C", "2i", 0.0813, 0.6799, 0.0356], ["C", "2i", 0.1068, 0.2857, 0.5956], ["C", "2i", 0.1294, 0.8025, 0.9441], ["C", "2i", 0.2136, 0.5936, 0.1311], ["C", "2i", 0.2608, 0.9687, 0.3766], ["C", "2i", 0.3124, 0.8417, 0.9511], ["C", "2i", 0.3936, 0.6351, 0.1361], ["C", "2i", 0.4433, 0.76, 0.0472], ["H", "2i", 0.0614, 0.3494, 0.9681], ["H", "2i", 0.0559, 0.3963, 0.6545], ["H", "2i", 0.1528, 0.1508, 0.1533], ["H", "2i", 0.1464, 0.3478, 0.5095], ["H", "2i", 0.1787, 0.4944, 0.2001], ["H", "2i", 0.2448, 0.1718, 0.6349], ["H", "2i", 0.3518, 0.9349, 0.8797], ["H", "2i", 0.4156, 0.8509, 0.5391], ["H", "2i", 0.4164, 0.2081, 0.9467], ["N", "2i", 0.0309, 0.9966, 0.76], ["N", "2i", 0.0988, 0.9266, 0.3348], ["N", "2i", 0.1843, 0.745, 0.5077], ["N", "2i", 0.3067, 0.8536, 0.4802], ["S", "2i", 0.3733, 0.1264, 0.3186], ["Br", "2i", 0.4261, 0.4803, 0.7331]], "relaxed_in": "r²SCAN+rVV10", "starting_structure": "a measured one from the Crystallography Open Database"}, "values": {"r²SCAN_gap_without_the_coupling_eV": 2.5, "r²SCAN_gap_with_the_coupling_eV": 2.5, "valence_top_at": "near k = (0.46, 0.37, −0.04)", "conduction_bottom_at": "zone-boundary point k = (0.5, 0, 0)", "valence_spin_splitting_meV": 0, "valence_spin_splitting_coefficient_α_eV_Å": 0, "conduction_spin_splitting_meV": 0, "conduction_spin_splitting_coefficient_α_eV_Å": 0}, "ground_state": {"method": "r²SCAN+rVV10", "program": "dft", "energy_above_hull_meV_per_atom": 307, "magnetic_order": "none"}, "notes_on_the_results": {"notes": ["Without the coupling, neither edge is a threefold level that lies clear of the other bands, so no split-off energy is given."]}, "run_times": {"this_property": ["r²SCAN single point, 2 runs (50 atoms): 8 s (18 k-points) and 18 s (80 k-points) on 16 vCPUs (AMD EPYC).", "r²SCAN single point with band energies, 3 runs (50 atoms, 18 k-points): from 17 s (bands at 30 k-points) to 31 s (bands at 87 k-points) on 16 vCPUs, summing to 67 s.", "r²SCAN+SOC single point with band energies (50 atoms, 18 k-points, with a search for the band edges over many further k-points): 24 s on 16 vCPUs (AMD EPYC).", "Together these used 31 vCPU-minutes."]}}